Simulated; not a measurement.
{"formula": "La2TiO5", "space_group": "Pnma", "property": "point defect", "of": {"defect": "interstitial La"}, "method": {"name": "r²SCAN supercell at one k-point, searched from several starting structures in PBEsol, relaxed in VASP, given its energies by single points in our DFT code, corrected for its size, and set against HSE06's band edges", "program": "VASP 6.6.1 for the supercells' structures, with our DFT code for their energies, our DFT code for the band edges and the permittivity, and pydefect 0.10.1 for the correction", "known_error": "This sort of defect wasn't checked systematically, but donors' levels deeper than 0.1 eV were 0.4 eV from measured ones on average, and anion vacancies' 0.6 eV; formation energies were 0.5 eV off for Schottky and Frenkel pairs, nearly all in halides, and a like calculation of neutral oxygen vacancies was 0.8 eV off. All those tests but the oxygen vacancies' had VASP's energies for the supercells, and not our DFT code's. The cells weren't relaxed again in our DFT code, which would usually change the energies only slightly. A capture's relaxation and emission peak are more sensitive to that."}, "notes": ["Charges from +3 to +1 were calculated, in a supercell of 96 atoms whose images lie 11.0 Å apart. There, at one mean-value k-point, away from Γ, VASP relaxed eleven defect structures with PBEsol, and then, with r²SCAN, the best at each charge that the defect held. A relaxation stops, often at its first step in the second functional, once it is predicted to gain under 4 meV more in the first or 8 meV in the second, and that gain is counted. One that runs out of steps may have up to 50 meV left. The size correction (after Kumagai and Oba) uses a static permittivity of 15 to 72 by axis.", "Where La has a partly filled d or f shell, its levels are less sure, since r²SCAN misplaces such a shell.", "The remaining notes are on the crystal's structure and ground state.", "In a wide-gap oxide of Ti, V, Nb, Ta, Mo or W, the gap in r²SCAN is typically 0 to 15% below the measured edge of absorption, by our tests."], "caution": "Some of these results are doubtful; see the notes after them.", "structure": {"cell": {"a": 11.038, "b": 3.929, "c": 11.431}, "sites": [["La", "4c", 0.096, 0.25, 0.2157], ["La", "4c", 0.1364, 0.25, 0.5608], ["Ti", "4c", 0.1935, 0.25, 0.8722], ["O", "4c", 0.0385, 0.25, 0.8299], ["O", "4c", 0.2264, 0.25, 0.0337], ["O", "4c", 0.2618, 0.25, 0.3758], ["O", "4c", 0.2811, 0.25, 0.7298], ["O", "4c", 0.4915, 0.25, 0.102]], "relaxed_in": "r²SCAN", "starting_structure": "a measured one from the Crystallography Open Database"}, "values": {"host_band_gap_eV": 5.12, "stable_charges": [3, 2, 1, 0], "further_charges_may_be_stable": true, "transition_levels": [{"charges": "+3/+2", "above_valence_band_eV": 3.88, "below_conduction_band_eV": 1.24}, {"charges": "+2/+1", "above_valence_band_eV": 3.97, "below_conduction_band_eV": 1.15}, {"charges": "+1/0", "above_valence_band_eV": null, "below_conduction_band_eV": null}], "formation_energy_with_fermi_level_at_valence_band_top_eV": {"+3": -9.09, "+2": -5.21, "+1": -1.24, "0": null}, "formation_energy_with_fermi_level_in_mid_gap_eV": -1.4, "growth_for_these_energies": {"favours_the_defect": "most", "chemical_potentials_from_elements_at_0_K_eV": {"La": -1.35}, "in_equilibrium_with": ["solid La₂O₃ from the Materials Project", "solid LaTiO₃ from the Materials Project"]}, "opposite_growth": {"chemical_potentials_from_elements_at_0_K_eV": {"La": -7.76}, "in_equilibrium_with": ["O₂ gas at 1000 K and 1 bar", "solid La₂Ti₂O₇ from the Materials Project"], "adds_to_formation_energy_eV": 6.41}, "unpaired_electrons": {"+3": 0, "+2": 1, "+1": 2}, "capture_of_a_carrier": {"charge_before": 2, "captures": "hole", "zero_phonon_line_eV": 3.88, "relaxation_energy_eV": 0.8, "mean_phonon_energy_meV": 71, "huang_rhys_factor": null, "classical_barrier_to_nonradiative_capture_eV": null, "emission_peak_if_radiative_eV": 3.08, "emission_width_at_300_K_eV": 0.6}}, "ground_state": {"method": "r²SCAN", "program": "our DFT code", "energy_above_hull_meV_per_atom": 0, "magnetic_order": "none"}, "notes_on_the_results": {"notes": ["Aligned by the mean electrostatic potential, HSE06's valence-band top lies 0.69 eV below r²SCAN's, and its conduction-band bottom 0.60 eV above r²SCAN's, whose gap is 3.84 eV with the supercell's settings. Unless it is said below, a deep level stays put while those edges move, so its depth changes by that edge's shift.", "The formation energies and levels are from single points in our DFT code with r²SCAN, at the same k-point, on the structures that VASP relaxed: the perfect cell's and the defect's at charges of +3, +2 and +1. The elements' energies are our DFT code's too, as the chemical potentials are. The structures, the spins, the orbitals that decide which states count, the band masses and the relaxation that follows a capture are VASP's. So are r²SCAN's own gap and band edges above, and the energy by which the perfect crystal traps a carrier, which therefore compares only roughly with the energies here.", "The level (+1/0) isn't given: a further electron may well be held like the one before it, but this method can't show how deeply. It isn't known whether the defect can turn negative.", "At a charge of +3, it has 7 O at 2.38 to 2.53 Å. At a charge of +2, with one unpaired electron and 66% of the atoms' spin on two Ti, it has 7 O at 2.43 to 2.66 Å and 1 Ti at 2.93 Å. At a charge of +1, with two unpaired electrons and 82% of the atoms' spin on two Ti and one La, it has 7 O at 2.42 to 2.75 Å and 2 Ti at 2.88 Å.", "From its element at 0 K, whatever else that would form, it costs 1.35 eV less.", "At a charge of +2 the defect can capture a hole from the valence-band top, which frees 3.88 eV. The atoms then move, by 1.8 amu^½ Å in mass-weighted distance, and give 0.80 eV to phonons, so the emission peaks at 3.08 eV. Of that relaxation, 0.36 eV is the correction for the cell's size, mostly for the ions' polarisation beyond it. The motion and its forces are only those within the cell. By the forces that set off that motion, the phonons' mean energy is 71 meV. That makes the band 0.56 eV wide at half its height in the cold, and 0.60 eV at 300 K. The classical barrier to capture and the Huang–Rhys factor are too sensitive to the small forces that were left on the initial structure to be given. Any error in HSE06's gap passes into these energies. Stiff modes rule the phonons' mean energy, so a Huang–Rhys factor made from it would be a lower bound. The hole is taken from its band's edge, though by this method it first traps itself in this crystal, by 0.90 eV, which would lower the zero-phonon line by as much. In our tests in GaN, this method's emission peaks were 0.15 to 0.9 eV too low.", "These numbers aren't settled, and are only for information. With the Fermi level at the valence-band top, the formation energy came out at 3.84 eV or less at a charge of 0. A bound isn't a run's energy, but that of the next charge with a weakly bound carrier added.", "O₂ is taken as no richer than at 1000 K and 1 bar, and all else is at 0 K. With the Fermi level less than 3.03 eV above the valence-band top its energy is below zero, so it would form until it had pushed the Fermi level back.", "The charge +2 is stable by only 0.04 eV, which is within this method's error, so it may not be stable at all. Each charge's spin was chosen at a k-point that splits degenerate levels, and in PBEsol unless another came close there, so a higher one may be the true one. Only its likeliest places were calculated, so a lower one may have been missed. Only the nearest neighbours are listed, so longer bonds may be left out. In such a compound of Ti, HSE06's gap may be too wide as well as too narrow, and the levels' depths err with it. The edges' error also passes into the formation energies of charged states, and of those with a shallow or localised carrier."]}, "run_times": {"this_property": ["Our DFT code, r²SCAN single point, 5 runs: from 21 s (32 atoms, 20 k-points) to 4.4 min (97 atoms, 1 k-point, spin-polarised, charged cell) on 4 vCPUs, summing to 10 min.", "Our DFT code, HSE06 single point with band energies (32 atoms, 12 k-points, bands at 2 k-points): 4.9 min on 16 vCPUs (AMD EPYC).", "Our DFT code, r²SCAN single point with band energies (32 atoms, 48 k-points, bands at 4 k-points): 12 s on 16 vCPUs (AMD EPYC).", "Our DFT code, r²SCAN DFPT Γ-point phonons, permittivity and Born charges with their ground state (32 atoms, 20 k-points, further k-points of its own for the field's response): 1.9 min on 16 vCPUs (AMD EPYC).", "pydefect, finite-size charge corrections, 16 runs: 3 to 4 s each on 4 vCPUs, summing to 56 s.", "Its runs, timed or not, include those on the perfect crystal, and any on an element, but not those behind its hull of competing phases."]}}